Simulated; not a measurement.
{"formula": "KLaSiS4", "space_group": "P2_1", "property": "electric field gradients and quadrupole couplings", "method": {"name": "r²SCAN+rVV10", "program": "dft", "known_error": "In our tests on 74 crystals, 83 quadrupole couplings of various elements lay typically 10% from the measured ones, and within 25% four times in five, though small ones can be far off."}, "notes": ["The gradients are for atoms at rest. Vzz is the tensor's principal value of largest size. A coupling is the size of eQVzz/h, for the isotope's tabulated quadrupole moment Q (Stone, IAEA, INDC(NDS)-0833, 2021). A site's number counts its element's sites in the structure's order.", "The remaining notes are on the crystal's structure and ground state.", "The gap in r²SCAN+rVV10 is typically 20 to 30% too narrow, by our tests."], "caution": "Some of these results are doubtful; see the notes after them.", "structure": {"cell": {"a": 6.567, "b": 6.609, "c": 8.597, "beta": 107.56}, "sites": [["K", "2a", 0.2222, 0, 0.4324], ["La", "2a", 0.2679, 0.0113, 0.9477], ["Si", "2a", 0.2886, 0.4918, 0.1903], ["S", "2a", 0.0935, 0.4913, 0.3436], ["S", "2a", 0.108, 0.4686, 0.9383], ["S", "2a", 0.4869, 0.7519, 0.2264], ["S", "2a", 0.4892, 0.7495, 0.7643]], "relaxed_in": "r²SCAN+rVV10", "starting_structure": "a calculated one from the Materials Project"}, "values": {"sites": {"K": {"Vzz_1e21_V_per_m2": 0.81, "asymmetry": 0.49, "isotope": "39K", "quadrupole_coupling_size_MHz": 1.18, "highest_NQR_line_MHz": 0.614}, "La": {"Vzz_1e21_V_per_m2": -7.78, "asymmetry": 0.89, "Vzz_axis": "at 34° to its shortest bond (to S)", "isotope": "139La", "quadrupole_coupling_size_MHz": 38.8, "highest_NQR_line_MHz": 7.6}, "Si": {"Vzz_1e21_V_per_m2": -1.18, "asymmetry": 0.49}, "S1": {"Vzz_1e21_V_per_m2": 10.3, "asymmetry": 0.11, "isotope": "33S", "quadrupole_coupling_size_MHz": 17.2, "highest_NQR_line_MHz": 8.63}, "S2": {"Vzz_1e21_V_per_m2": 8.41, "asymmetry": 0.17, "isotope": "33S", "quadrupole_coupling_size_MHz": 14.1, "highest_NQR_line_MHz": 7.09}, "S3": {"Vzz_1e21_V_per_m2": 8.36, "asymmetry": 0.02, "isotope": "33S", "quadrupole_coupling_size_MHz": 14.0, "highest_NQR_line_MHz": 7.01}, "S4": {"Vzz_1e21_V_per_m2": 8.29, "asymmetry": 0.11, "isotope": "33S", "quadrupole_coupling_size_MHz": 13.9, "highest_NQR_line_MHz": 6.97}}}, "ground_state": {"method": "r²SCAN+rVV10", "program": "dft", "energy_above_hull_meV_per_atom": 0, "magnetic_order": "none"}, "notes_on_the_results": {"notes": ["Where the asymmetry is near 1, Vzz's sign and axis say little."]}, "run_times": {"this_property": ["r²SCAN+rVV10 single point with electric field gradients (14 atoms, 120 k-points): 13 s on 16 vCPUs (AMD EPYC)."]}}